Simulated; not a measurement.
{"formula": "CaScIrO6", "space_group": "P-31c", "property": "phonon spectrum", "method": {"name": "harmonic phonons by finite displacements in r²SCAN", "program": "The DFT code for the forces and phonopy 4.13 for the interpolation, with our own scripts for the force constants and sums", "known_error": "In our tests on crystals that r²SCAN makes magnetic metals, the highest optical frequency at Γ, without any longitudinal shift, was typically 4% from the measured one and at worst 19% (12 crystals), but it gave a stable ferromagnet (hcp Co) a large imaginary mode in two programs."}, "notes": ["The force constants are from frozen waves at 4 distinct wavevectors, on a superlattice that is at least 10 Å across.", "The electrons are smeared by 0.15 eV, which weakens any anomaly that comes from the Fermi surface.", "The sums over the modes are given whether or not the crystal survives to each temperature, and leave out anharmonicity, thermal expansion, the electrons' part and the spins' part.", "The k-points can move a metal's low modes far: in our tests a denser mesh raised one by half in one metal, and made a large imaginary one real in another.", "The spectrum is that of this magnetic state, and weak moments that the real metal lacks could hide an instability.", "An instability that the Fermi surface causes between the calculated wavevectors could be missed, as could a weak one to a uniform strain.", "The Debye temperature is that of a Debye spectrum with the same mean frequency, and can lie far from the usual one, which rests on the sound waves.", "The dispersion's lines are in the reciprocal axes of the conventional cell, and run from Γ up to the wave that doubles the primitive cell. A point with * is interpolated, which is least sure for the lowest branches, and can make a real mode imaginary.", "The values leave out spin–orbit coupling.", "The remaining notes are on the crystal's structure and ground state.", "Without a U, r²SCAN can turn an insulating oxide or halide with moments into a metal.", "The magnetic orders were compared without spin–orbit coupling, which is strong on Ir, and can change which is lowest.", "r²SCAN can give a metal moments that are too large, or that the real one lacks, and can choose the wrong order."], "caution": "Some of these results are doubtful; see the notes after them.", "structure": {"cell": {"a": 5.27, "c": 9.759}, "sites": [["Ca", "2b", 0, 0, 0], ["Sc", "2c", "1/3", "2/3", 0.25], ["Ir", "2d", "2/3", "1/3", 0.25], ["O", "12i", 0.0279, 0.3771, 0.6409]], "relaxed_in": "r²SCAN", "starting_structure": "a calculated one from the Alexandria database"}, "values": {"has_imaginary_modes": false, "highest_frequency_cm-1": 735, "optical_frequencies_at_gamma_cm-1": [74, 74, 79, 117, 133, 164, 164, 172, 191, 191, 202, 202, 207, 207, 207, 264, 277, 283, 283, 288, 288, 313, 313, 316, 316, 317, 339, 399, 399, 405, 405, 451, 452, 452, 455, 455, 457, 537, 537, 554, 560, 560, 565, 602, 624, 624, 630, 630, 674, 703, 735], "frequencies_at_zone_boundary_cm-1": {"M": [48, 64, 65, 85, 91, 120, 124, 136, 147, 161, 171, 180, 192, 193, 199, 211, 215, 229, 235, 239, 259, 276, 278, 290, 295, 295, 306, 308, 350, 354, 406, 413, 414, 415, 445, 449, 453, 456, 461, 463, 554, 557, 557, 572, 572, 575, 607, 612, 633, 638, 644, 661, 677, 701], "A": [49, 49, 49, 49, 62, 62, 123, 123, 183, 183, 183, 183, 189, 189, 200, 200, 200, 200, 270, 270, 286, 286, 286, 286, 315, 315, 315, 315, 329, 329, 402, 402, 402, 402, 454, 454, 454, 454, 455, 455, 549, 549, 549, 549, 557, 557, 627, 627, 627, 627, 634, 634, 725, 725], "L": [64, 64, 76, 76, 97, 97, 132, 132, 159, 159, 177, 177, 181, 181, 204, 204, 221, 221, 250, 250, 263, 263, 283, 283, 298, 298, 304, 304, 352, 352, 409, 409, 417, 417, 448, 448, 454, 454, 462, 462, 553, 553, 570, 570, 574, 574, 598, 598, 636, 636, 658, 658, 689, 689]}, "dispersion_cm-1": {"(ζ, 0, 0)": {"ζ = 0": [0, 0, 0, 74, 74, 79, 117, 133, 164, 164, 172, 191, 191, 202, 202, 207, 207, 207, 264, 277, 283, 283, 288, 288, 313, 313, 316, 316, 317, 339, 399, 399, 405, 405, 451, 452, 452, 455, 455, 457, 537, 537, 553, 560, 560, 565, 602, 624, 624, 630, 630, 674, 703, 735], "ζ = 1/4*": [42, 59, 65, 75, 96, 104, 107, 121, 165, 171, 175, 178, 184, 193, 195, 198, 212, 224, 261, 267, 273, 274, 282, 287, 305, 306, 309, 311, 340, 342, 403, 404, 407, 410, 446, 452, 452, 455, 458, 462, 542, 547, 559, 565, 568, 575, 595, 625, 629, 634, 638, 668, 682, 724], "ζ = 1/2": [48, 64, 65, 85, 91, 120, 124, 136, 147, 161, 171, 180, 192, 193, 199, 211, 215, 229, 235, 239, 259, 276, 278, 290, 295, 295, 306, 308, 350, 354, 406, 413, 414, 415, 445, 449, 453, 456, 461, 463, 554, 557, 557, 572, 572, 575, 607, 612, 633, 638, 644, 661, 677, 701]}, "(ζ, ζ, 0)": {"ζ = 0": [0, 0, 0, 74, 74, 79, 117, 133, 164, 164, 172, 191, 191, 202, 202, 207, 207, 207, 264, 277, 283, 283, 288, 288, 313, 313, 316, 316, 317, 339, 399, 399, 405, 405, 451, 452, 452, 455, 455, 457, 537, 537, 553, 560, 560, 565, 602, 624, 624, 630, 630, 674, 703, 735], "ζ = 1/3*": [73, 73, 92, 97, 98, 98, 127, 127, 143, 143, 181, 186, 186, 191, 199, 206, 217, 217, 248, 248, 266, 266, 280, 286, 291, 291, 309, 309, 347, 357, 410, 410, 411, 420, 441, 445, 457, 457, 463, 463, 556, 562, 562, 573, 573, 587, 597, 597, 632, 632, 664, 671, 671, 686], "ζ = 1/2": [48, 64, 65, 85, 91, 120, 124, 136, 147, 161, 171, 180, 192, 193, 199, 211, 215, 229, 235, 239, 259, 276, 278, 290, 295, 295, 306, 308, 350, 354, 406, 413, 414, 415, 445, 449, 453, 456, 461, 463, 554, 557, 557, 572, 572, 575, 607, 612, 633, 638, 644, 661, 677, 701]}, "(0, 0, ζ)": {"ζ = 0": [0, 0, 0, 74, 74, 79, 117, 133, 164, 164, 172, 191, 191, 202, 202, 207, 207, 207, 264, 277, 283, 283, 288, 288, 313, 313, 316, 316, 317, 339, 399, 399, 405, 405, 451, 452, 452, 455, 455, 457, 537, 537, 553, 560, 560, 565, 602, 624, 624, 630, 630, 674, 703, 735], "ζ = 1/4*": [26, 26, 35, 67, 67, 76, 118, 130, 170, 170, 177, 191, 191, 199, 199, 201, 205, 205, 266, 275, 284, 284, 288, 288, 314, 314, 316, 316, 321, 336, 400, 400, 404, 404, 452, 453, 453, 455, 455, 457, 541, 541, 554, 557, 557, 561, 612, 625, 625, 629, 629, 659, 713, 733], "ζ = 1/2": [49, 49, 49, 49, 62, 62, 123, 123, 183, 183, 183, 183, 189, 189, 200, 200, 200, 200, 270, 270, 286, 286, 286, 286, 315, 315, 315, 315, 329, 329, 402, 402, 402, 402, 454, 454, 454, 454, 455, 455, 549, 549, 549, 549, 557, 557, 627, 627, 627, 627, 634, 634, 725, 725]}}, "density_of_states": {"bin_width_cm-1": 40, "percent_of_modes": [0, 6, 6, 4, 11, 6, 7, 11, 4, 0, 7, 11, 0, 5, 8, 7, 4, 3, 0]}, "mean_frequency_cm-1": 353, "mean_frequency_by_element_cm-1": {"Ca": 194, "Sc": 237, "Ir": 194, "O": 425}, "debye_temperature_of_the_mean_frequency_K": 676, "widest_gap_cm-1": 74, "branch_groups": [{"branches": 30, "range_cm-1": [0, 359], "kinetic_energy_percent": {"O": 46, "Ca": 20, "Sc": 18, "Ir": 17}}, {"branches": 4, "range_cm-1": [399, 421], "kinetic_energy_percent": {"O": 89}}, {"branches": 6, "range_cm-1": [441, 463], "kinetic_energy_percent": {"O": 94}}, {"branches": 14, "range_cm-1": [537, 735], "kinetic_energy_percent": {"O": 94}}], "zero_point_energy_meV_per_atom": 65.6, "vibrational_free_energy_meV_per_atom": {"50 K": 65, "100 K": 64, "200 K": 54, "298 K": 38, "600 K": -50, "1000 K": -221}, "vibrational_entropy_J_per_K_mol_atoms": {"50 K": 1.5, "100 K": 5.0, "200 K": 12.9, "298 K": 19.8, "600 K": 34.8, "1000 K": 46.9}, "isochoric_heat_capacity_J_per_K_mol_atoms": {"50 K": 3.0, "100 K": 7.8, "200 K": 15.2, "298 K": 19.2, "600 K": 23.2, "1000 K": 24.3}, "isochoric_specific_heat_at_298_K_J_per_g_K": 0.462, "mean_on_site_force_constant_N_per_m": {"Ca": 98, "Sc": 190, "Ir": 777, "O": 198}, "rms_displacement_along_one_axis_at_298_K_Å": {"Ca": 0.089, "Sc": 0.088, "Ir": 0.071, "O": 0.095}, "rms_displacement_along_one_axis_at_0_K_Å": {"Ca": 0.05, "Sc": 0.046, "Ir": 0.029, "O": 0.058}, "rms_displacement_by_axis_at_298_K_Å": {"Ca": {"c": 0.081, "perpendicular to c": 0.093}, "Sc": {"c": 0.11, "perpendicular to c": 0.076}, "Ir": {"c": 0.084, "perpendicular to c": 0.063}, "O": {"c": 0.102, "perpendicular to c": 0.091}}}, "ground_state": {"method": "r²SCAN", "program": "dft", "energy_above_hull_meV_per_atom": 92, "magnetic_order": "ferromagnetic"}, "notes_on_the_results": {"notes": ["The zone's boundary is listed only where a wave doubles the cell. The softest mode there has 43% of its kinetic energy on Ir, 25% on Ca, 18% on O and 15% on Sc. Ca moves furthest.", "It's calculated as a metal, without LO–TO splitting, so if the real crystal has a gap, the top of each band of modes may be too low.", "The forces are those of its calculated ferromagnetic order at 0 K.", "The remaining notes are on the crystal's structure and ground state.", "The Ir ions lie on a symmetry axis and, by a rough count from the net moment, may have their d level partly filled. Uniform strains that split it led to no clearly lower state, but no run started from a Jahn–Teller distortion that alternates from ion to ion. So r²SCAN could have missed a gap that needs such a distortion, or an order of the orbitals or charges."]}, "run_times": {"this_property": ["r²SCAN single point, 48 runs (spin-polarised): from 20 s (18 atoms, 192 k-points) to 3.0 min (36 atoms, 96 k-points) on 16 vCPUs, summing to 66 min.", "phonopy, phonon spectrum and thermal properties from given force constants (18 atoms): 3 s on 4 vCPUs (AMD EPYC).", "phonopy, phonon density of states from given force constants (18 atoms): 2 s on 4 vCPUs (AMD EPYC).", "phonopy, phonon dispersion from given force constants (18 atoms): 2 s on 4 vCPUs (AMD EPYC).", "Together these used 18 vCPU-hours."]}}